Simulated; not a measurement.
{"formula": "LiTlSnBr6", "space_group": "P-31c", "property": "spin–orbit splittings at the band edges", "method": {"name": "r²SCAN with spin–orbit coupling", "program": "dft", "known_error": "In our tests on 11 semiconductors with no atom heavier than tellurium, r²SCAN's split-off energies were typically 5% under the measured ones (in Carrier and Wei, arXiv:cond-mat/0403409), while its gaps are usually too narrow, and its spin splittings have had only one test against measurement (Sakano et al., arXiv:1205.3005)."}, "notes": ["The bands, and so the gap, were made self-consistent with spin–orbit coupling, with no atom moved.", "The crystal has an inversion, which with time reversal keeps every level twofold, so no band's spins are split.", "Coordinates of k are in the reciprocal axes of the conventional cell.", "The remaining notes are on the crystal's structure and ground state.", "Without spin–orbit coupling, the gap in r²SCAN+rVV10 of a halide of Tl or Pb is typically about 10% too narrow."], "structure": {"cell": {"a": 6.912, "c": 14.061}, "sites": [["Li", "2c", "1/3", "2/3", 0.25], ["Tl", "2b", 0, 0, 0], ["Sn", "2d", "2/3", "1/3", 0.25], ["Br", "12i", 0.0095, 0.3739, 0.6415]], "relaxed_in": "r²SCAN+rVV10", "starting_structure": "a calculated one from the Alexandria database"}, "values": {"r²SCAN_gap_without_the_coupling_eV": 1.7, "r²SCAN_gap_with_the_coupling_eV": 1.68, "valence_top_at": "near k = (0.33, 0.33, 0.33)", "conduction_bottom_at": "Γ", "valence_spin_splitting_meV": 0, "valence_spin_splitting_coefficient_α_eV_Å": 0, "conduction_spin_splitting_meV": 0, "conduction_spin_splitting_coefficient_α_eV_Å": 0}, "ground_state": {"method": "r²SCAN+rVV10", "program": "dft", "energy_above_hull_meV_per_atom": 51, "magnetic_order": "none"}, "notes_on_the_results": {"notes": ["Without the coupling, neither edge is a threefold level that lies clear of the other bands, so no split-off energy is given."]}, "run_times": {"this_property": ["r²SCAN single point, 2 runs (18 atoms): 15 s (32 k-points) and 18 s (75 k-points) on 4 vCPUs (Intel Xeon).", "r²SCAN single point with band energies (18 atoms, 32 k-points, bands at 29 k-points): 9 s on 16 vCPUs (Intel Xeon).", "r²SCAN single point with band energies (18 atoms, 32 k-points, bands at 10 k-points): 32 s on 4 vCPUs (Intel Xeon).", "r²SCAN+SOC single point with band energies (18 atoms, 32 k-points, with a search for the band edges over many further k-points): 15 s on 16 vCPUs (Intel Xeon).", "Together these used 11 vCPU-minutes."]}}